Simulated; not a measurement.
{"formula": "C15H16N2O6", "space_group": "P2_1", "property": "Bader charges", "method": {"name": "r²SCAN+rVV10, with Bader's analysis of the density", "program": "our DFT code", "known_error": "In our tests on over 100 crystals, our DFT code's and VASP's mean charges of an element differed by 0.01 e in the median, and by about 0.3 e at most, in perchlorates, where our DFT code's match a calculation with all the electrons."}, "notes": ["Sites are numbered by element in the order of the structure's list, and are given only where an element's atoms differ by 0.05 e or more.", "A Bader charge is not an oxidation state: in a salt it's usually smaller, and in an alloy it also counts how the atoms share the space.", "Our own script averages the atoms' charges, and gives any maximum of the density on a bond between two like atoms of a non-metal or metalloid to those atoms.", "The remaining notes are on the crystal's structure and ground state.", "In a crystal of molecules, the gap in r²SCAN+rVV10 was typically 35 to 45% narrower than by G₀W₀ in our tests."], "caution": "The crystal's structure or ground state is in some doubt; see the notes after the results.", "structure": {"cell": {"a": 7.497, "b": 8.691, "c": 10.814, "beta": 92.65}, "sites": [["C", "2a", 0.0139, 0, 0.3719], ["C", "2a", -0.0099, 0.3436, 0.6009], ["C", "2a", 0.0168, 0.4318, 0.0873], ["C", "2a", 0.0622, 0.5531, 0.7395], ["C", "2a", 0.0698, 0.2417, 0.6855], ["C", "2a", 0.1425, 0.4511, 0.8251], ["C", "2a", 0.1465, 0.2947, 0.7974], ["C", "2a", 0.1885, 0.3361, 0.1083], ["C", "2a", 0.2149, 0.5174, 0.9461], ["C", "2a", 0.2824, 0.3448, 0.235], ["C", "2a", 0.3507, 0.7877, 0.1846], ["C", "2a", 0.4344, 0.9844, 0.6862], ["C", "2a", 0.4736, 0.449, 0.0841], ["C", "2a", 0.5233, 0.722, 0.4335], ["C", "2a", 0.4808, 0.3792, 0.2147], ["H", "2a", 0.0393, 0.9691, 0.8265], ["H", "2a", 0.0682, 0.8029, 0.4865], ["H", "2a", 0.0584, 0.6752, 0.76], ["H", "2a", 0.0772, 0.0801, 0.4369], ["H", "2a", 0.0835, 0.8668, 0.9675], ["H", "2a", 0.0736, 0.1201, 0.6635], ["H", "2a", 0.1656, 0.2151, 0.084], ["H", "2a", 0.2234, 0.7964, 0.1329], ["H", "2a", 0.2104, 0.2144, 0.8622], ["H", "2a", 0.2977, 0.6178, 0.9299], ["H", "2a", 0.3374, 0.7537, 0.711], ["H", "2a", 0.3683, 0.8871, 0.2456], ["H", "2a", 0.397, 0.7429, 0.4766], ["H", "2a", 0.3832, 0.164, 0.5023], ["H", "2a", 0.4614, 0.7779, 0.1232], ["H", "2a", 0.5823, 0.8309, 0.4063], ["O", "2a", 0.0723, 0.565, 0.0222], ["O", "2a", 0.217, 0.3239, 0.3329], ["O", "2a", 0.3348, 0.6484, 0.2558], ["O", "2a", 0.3064, 0.9356, 0.6219], ["O", "2a", 0.4245, 0.7395, 0.7807], ["O", "2a", 0.4104, 0.0263, 0.9608], ["N", "2a", 0.3136, 0.4097, 0.0264], ["N", "2a", 0.4907, 0.6219, 0.328]], "relaxed_in": "r²SCAN+rVV10", "starting_structure": "a measured one from the Crystallography Open Database"}, "values": {"mean_charges_e": {"C": 0.45, "H": 0.11, "O": -1.09, "N": -0.99}, "charges_of_unlike_sites_e": {"C1": -0.03, "C2": -0.03, "C3": 0.49, "C4": -0.06, "C5": -0.04, "C6": -0.04, "C7": -0.05, "C8": 0.29, "C9": 0.81, "C10": 1.1, "C11": 0.4, "C12": 1.55, "C13": 1.53, "C14": 0.32, "C15": 0.53, "H1": 0.07, "H2": 0.07, "H3": 0.04, "H4": 0.07, "H5": 0.05, "H6": 0.07, "H7": 0.12, "H8": 0.08, "H9": 0.08, "H10": 0.13, "H11": 0.6, "H12": 0.05, "H13": 0.08, "H14": 0.1, "H15": 0.06, "H16": 0.06, "O1": -1.07, "O2": -1.18, "O3": -0.71, "O4": -1.22, "O5": -1.13, "O6": -1.22, "N1": -1.2, "N2": -0.78}, "mean_basin_volumes_Å3": {"C": 8.5, "H": 5.9, "O": 16.2, "N": 10.2}}, "ground_state": {"method": "r²SCAN+rVV10", "program": "our DFT code", "energy_above_hull_meV_per_atom": 296, "magnetic_order": "none"}, "notes_on_the_results": {"notes": ["The basins leave out 4% of the cell, where the density is under 0.001 electrons per bohr³.", "The remaining notes are on the crystal's structure and ground state.", "The crystal's relaxation moved far from the starting structure.", "Its volume ends 6% smaller and its cell's b ends 6% shorter than in the measured structure from which it began. The calculation leaves out thermal and zero-point expansion."]}, "run_times": {"this_property": ["Our DFT code, r²SCAN+rVV10 single point with Bader charges (78 atoms, 60 k-points): 55 s on 16 vCPUs (Intel Xeon)."]}}